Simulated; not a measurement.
{"formula": "BaAl2O4", "space_group": "P6_3", "property": "phonon spectrum", "method": {"name": "harmonic phonons by finite displacements in r²SCAN", "program": "The DFT code for the forces and phonopy 4.13 for the interpolation, with our own scripts for the force constants and sums", "known_error": "In our tests of r²SCAN on insulators without moments, the highest optical frequency at Γ, without any longitudinal shift, was typically 1.3% from the measured one (91 crystals) and the entropy at 298 K 1.2% (62), with nine in ten within about 6 and 4%, but one soft polar mode was 30% too low."}, "notes": ["The force constants are from frozen waves at 4 distinct wavevectors, on a superlattice that is at least 17 Å across.", "The LO–TO splitting is from Born charges and ε∞ found by perturbation theory with r²SCAN.", "The optical frequencies at Γ are without the shift of the longitudinal modes.", "The sums over the modes are given whether or not the crystal survives to each temperature, and leave out anharmonicity and thermal expansion.", "An instability between the calculated wavevectors could be missed, as could a weak one to a uniform strain.", "The Debye temperature is that of a Debye spectrum with the same mean frequency, and can lie far from the usual one, which rests on the sound waves.", "The dispersion's lines are in the reciprocal axes of the conventional cell, and run from Γ up to the wave that doubles the primitive cell. A point with * is interpolated, which is least sure for the lowest branches, and can make a real mode imaginary. At ζ = 0 the longitudinal modes have their shift for that direction. Only the lowest and the highest modes are listed, and … stands for the rest.", "The remaining notes are on the crystal's structure and ground state.", "The gap in r²SCAN is typically 20 to 30% too narrow, by our tests."], "values": {"has_imaginary_modes": false, "highest_frequency_cm-1": 944, "optical_frequencies_at_gamma_cm-1": [44, 44, 57, 57, 62, 66, 66, 70, 70, 72, 75, 81, 81, 81, 86, 86, 86, 86, 90, 90, 92, 99, 100, 100, 101, 101, 113, 118, 118, 119, 119, 129, 134, 134, 145, 147, 148, 148, 160, 160, 174, 191, 198, 198, 205, 205, 208, 208, 213, 227, 232, 232, 243, 243, 243, 249, 255, 255, 262, 262, 267, 267, 268, 277, 277, 277, 288, 288, 291, 291, 291, 302, 329, 330, 338, 338, 358, 358, 362, 362, 367, 367, 367, 367, 375, 375, 376, 388, 388, 392, 398, 404, 404, 406, 412, 414, 414, 420, 427, 427, 429, 429, 439, 457, 457, 461, 502, 512, 519, 519, 533, 533, 567, 574, 592, 604, 604, 611, 611, 613, 633, 634, 634, 635, 635, 647, 647, 666, 666, 680, 698, 698, 703, 801, 814, 814, 814, 814, 822, 822, 826, 827, 827, 831, 831, 837, 851, 851, 856, 856, 863, 878, 880, 888, 888, 890, 890, 897, 908, 909, 909, 919, 925, 925, 930], "highest_longitudinal_frequency_at_gamma_cm-1": 944, "frequencies_at_zone_boundary_cm-1": {"M": [39, 45, 47, 50, 56, 56, 65, 67, 69, 70, 73, 73, 75, 77, 81, 81, 85, 87, 87, 88, 93, 94, 96, 97, 102, 103, 104, 109, 112, 113, 118, 120, 123, 125, 132, 134, 137, 142, 144, 152, 156, 160, 168, 172, 175, 177, 181, 183, 195, 196, 212, 214, 218, 224, 230, 233, 238, 241, 244, 246, 249, 249, 255, 260, 268, 272, 275, 278, 282, 285, 298, 305, 320, 325, 326, 334, 337, 342, 344, 344, 346, 353, 356, 361, 369, 372, 373, 379, 381, 382, 384, 388, 393, 396, 400, 403, 403, 407, 411, 414, 418, 420, 428, 431, 449, 457, 461, 472, 489, 490, 503, 514, 523, 533, 543, 544, 583, 586, 588, 590, 600, 610, 617, 627, 630, 637, 642, 651, 652, 654, 672, 682, 687, 689, 712, 717, 809, 810, 814, 815, 817, 820, 825, 827, 827, 828, 829, 832, 837, 852, 854, 854, 868, 868, 875, 876, 887, 892, 896, 896, 907, 907, 913, 920, 921, 926, 929, 933], "A": [44, 44, 50, 50, 51, 51, 57, 57, 58, 58, 75, 75, 82, 82, 82, 82, 83, 83, 86, 86, 90, 90, 93, 93, 97, 97, 102, 102, 102, 102, 112, 112, 116, 116, 141, 141, 146, 146, 151, 151, 162, 162, 169, 169, 173, 173, 179, 179, 210, 210, 216, 216, 220, 220, 230, 230, 241, 241, 246, 246, 252, 252, 258, 258, 291, 291, 291, 291, 297, 297, 314, 314, 315, 315, 321, 321, 332, 332, 333, 333, 338, 338, 345, 345, 353, 353, 374, 374, 375, 375, 382, 382, 399, 399, 414, 414, 420, 420, 420, 420, 423, 423, 433, 433, 459, 459, 468, 468, 479, 479, 483, 483, 554, 554, 572, 572, 573, 573, 575, 575, 627, 627, 628, 628, 629, 629, 638, 638, 640, 640, 680, 680, 680, 680, 690, 690, 814, 814, 814, 814, 820, 820, 825, 825, 828, 828, 838, 838, 846, 846, 852, 852, 856, 856, 881, 881, 884, 884, 889, 889, 916, 916, 919, 919, 923, 923, 938, 938], "L": [46, 46, 51, 51, 60, 60, 64, 64, 71, 71, 74, 74, 78, 78, 79, 79, 85, 85, 89, 89, 92, 92, 96, 96, 102, 102, 108, 108, 109, 109, 113, 113, 131, 131, 141, 141, 145, 145, 149, 149, 162, 162, 169, 169, 175, 175, 180, 180, 188, 188, 193, 193, 206, 206, 218, 218, 234, 234, 245, 245, 249, 249, 262, 262, 283, 283, 302, 302, 308, 308, 315, 315, 322, 322, 329, 329, 334, 334, 338, 338, 342, 342, 348, 348, 358, 358, 364, 364, 378, 378, 386, 386, 391, 391, 405, 405, 412, 412, 413, 413, 422, 422, 424, 424, 473, 473, 485, 485, 487, 487, 493, 493, 551, 551, 560, 560, 563, 563, 567, 567, 615, 615, 624, 624, 631, 631, 641, 641, 658, 658, 675, 675, 691, 691, 700, 700, 813, 813, 814, 814, 820, 820, 822, 822, 828, 828, 839, 839, 845, 845, 848, 848, 864, 864, 876, 876, 882, 882, 886, 886, 917, 917, 923, 923, 929, 929, 934, 934]}, "dispersion_cm-1": {"(ζ, 0, 0)": {"ζ = 0": [0, 0, 0, 44, 44, 57, 62, 64, 66, 66, 70, 70, 72, 75, 81, 81, 83, 85, 85, 86, 88, "…", 909, 919, 925, 925, 929, 930], "ζ = 1/4*": [27, 29, 41, 47, 52, 58, 61, 66, 67, 69, 70, 70, 74, 76, 78, "…", 920, 924, 926, 928, 932], "ζ = 1/2": [39, 45, 47, 50, 56, 56, 65, 67, 69, 70, 73, 73, 75, 77, 81, 81, "…", 920, 921, 926, 929, 933]}, "(ζ, ζ, 0)": {"ζ = 0": [0, 0, 0, 44, 44, 57, 62, 64, 66, 66, 70, 70, 72, 75, 81, 81, 83, 85, 85, 86, 88, "…", 909, 919, 925, 925, 929, 930], "ζ = 1/3*": [41, 45, 45, 53, 60, 60, 61, 70, 70, 70, 73, 73, 74, 80, 80, 80, 84, 84, 85, 91, 91, 97, "…", 905, 905, 918, 918, 919, 928, 928, 933], "ζ = 1/2": [39, 45, 47, 50, 56, 56, 65, 67, 69, 70, 73, 73, 75, 77, 81, 81, "…", 920, 921, 926, 929, 933]}, "(0, 0, ζ)": {"ζ = 0": [0, 0, 0, 44, 44, 57, 57, 62, 66, 66, 70, 70, 72, 76, 81, 81, 81, 85, 85, 86, 86, 90, 90, 92, 99, "…", 909, 909, 919, 925, 925, 930, 944], "ζ = 1/4*": [27, 33, 38, 52, 54, 59, 61, 62, 64, 65, 68, 70, 72, 76, 80, "…", 919, 923, 926, 933, 942], "ζ = 1/2": [45, 45, 50, 50, 51, 51, 57, 57, 58, 58, 75, 75, 82, 82, 82, 82, 83, 83, 86, 86, 90, 90, 93, 93, 97, 97, 102, 102, 102, 102, "…", 889, 889, 916, 916, 919, 919, 923, 923, 938, 938]}}, "density_of_states": {"bin_width_cm-1": 50, "percent_of_modes": [2, 13, 8, 6, 6, 6, 7, 8, 6, 4, 2, 3, 5, 4, 1, 0, 8, 6, 5]}, "mean_frequency_cm-1": 414, "mean_frequency_by_element_cm-1": {"Ba": 93, "Al": 493, "O": 455}, "debye_temperature_of_the_mean_frequency_K": 794, "widest_gap_cm-1": 76, "branch_groups": [{"branches": 136, "range_cm-1": [0, 725], "kinetic_energy_percent": {"O": 53, "Al": 30, "Ba": 18}}, {"branches": 32, "range_cm-1": [801, 944], "kinetic_energy_percent": {"O": 76, "Al": 24}}], "zero_point_energy_meV_per_atom": 77.0, "vibrational_free_energy_meV_per_atom": {"50 K": 77, "100 K": 75, "200 K": 64, "298 K": 47, "600 K": -39, "1000 K": -206}, "vibrational_entropy_J_per_K_mol_atoms": {"50 K": 2.1, "100 K": 6.1, "200 K": 13.5, "298 K": 19.8, "600 K": 34.0, "1000 K": 45.9}, "isochoric_heat_capacity_J_per_K_mol_atoms": {"50 K": 3.8, "100 K": 7.9, "200 K": 13.9, "298 K": 17.6, "600 K": 22.4, "1000 K": 23.9}, "isochoric_specific_heat_at_298_K_J_per_g_K": 0.483, "mean_on_site_force_constant_N_per_m": {"Ba": 89, "Al": 476, "O": 268}, "rms_displacement_along_one_axis_at_298_K_Å": {"Ba": 0.096, "Al": 0.077, "O": 0.117}, "rms_displacement_along_one_axis_at_0_K_Å": {"Ba": 0.039, "Al": 0.044, "O": 0.063}, "rms_displacement_by_axis_at_298_K_Å": {"Ba": {"c": 0.092, "perpendicular to c": 0.097}, "Al": {"c": 0.081, "perpendicular to c": 0.075}, "O": {"c": 0.13, "perpendicular to c": 0.11}}}, "measured": ["Measured on BaAl2O4 (hexagonal, P63): standard entropy 148.5 J/(mol K) (298 K).", "Measured on BaAl2O4 (hexagonal, P63): standard entropy 148.5 J/(mol K), or 21.21 J/(K·mol of atoms) (298 K)."], "structure": {"cell": {"a": 10.458, "c": 8.789}, "sites": [["Ba", "2a", 0, 0, 0], ["Ba", "6c", 0.0077, 0.5009, 0.0121], ["Al", "2b", "1/3", "2/3", 0.2018], ["Al", "2b", "1/3", "2/3", 0.8009], ["Al", "6c", 0.1539, 0.3281, 0.7048], ["Al", "6c", 0.1552, 0.3311, 0.3181], ["O", "2b", "1/3", "2/3", 1.0013], ["O", "6c", -0.0031, 0.8197, 0.7342], ["O", "6c", -0.0004, 0.3136, 0.8006], ["O", "6c", 0.1112, 0.3212, 0.5114], ["O", "6c", 0.1818, 0.6846, 0.7439], ["O", "6c", 0.1792, 0.5009, 0.2565]], "relaxed_in": "r²SCAN", "starting_structure": "a measured one from the Crystallography Open Database"}, "ground_state": {"method": "r²SCAN", "program": "dft", "energy_above_hull_meV_per_atom": 0, "magnetic_order": "none"}, "notes_on_the_results": {"notes": ["The zone's boundary is listed only where a wave doubles the cell. The softest mode there has 59% of its kinetic energy on O and 33% on Ba. O moves furthest."]}, "run_times": {"this_property": ["r²SCAN single point, 254 runs: from 37 s (56 atoms, 48 k-points) to 2.2 min (112 atoms, 24 k-points) on 16 vCPUs (AMD EPYC), summing to 6.3 h.", "r²SCAN DFPT permittivity and Born charges with their ground state (56 atoms, 3×3×3 k-mesh, further k-points of its own for the field's response): 88 s on 16 vCPUs (AMD EPYC).", "phonopy, phonon spectrum and thermal properties from given force constants (56 atoms): 27 s on 4 vCPUs (Intel Xeon).", "phonopy, phonon density of states from given force constants (56 atoms): 6 s on 4 vCPUs (Intel Xeon).", "phonopy, phonon dispersion from given force constants (56 atoms): 5 s on 4 vCPUs (Intel Xeon).", "Together these used 100 vCPU-hours."]}}